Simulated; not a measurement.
{"formula": "PrIr2B2", "space_group": "Fddd", "property": "Mössbauer parameters", "of": {"nucleus": "193Ir"}, "method": {"name": "r²SCAN", "program": "our DFT code", "known_error": "These runs use's own PAW data, which differ from the ground state's."}, "notes": ["Spin–orbit coupling is left out, which can move the gradients at and beside Ir. In our tests it moved some heavy elements' by next to nothing, and Bi's in Bi₂Se₃ by over half.", "The remaining notes are on the crystal's structure and ground state.", "Pr is calculated as trivalent, with its 4f electrons held in the core, so their moment and levels are left out. Its PAW file is pslibrary's, regenerated with an added f projector that was set by agreement with VASP.", "The ground state's values with spin–orbit coupling are our DFT code's without it, plus the changes that VASP finds in r²SCAN, since our DFT code can't add it with our PAW files that hold 4f electrons in the core."], "structure": {"origin_choice": 2, "cell": {"a": 6.072, "b": 9.417, "c": 10.595}, "sites": [["Pr", "8a", 0.125, 0.125, 0.125], ["Ir", "16g", 0.125, 0.125, 0.4947], ["B", "16f", 0.125, 0.4469, 0.125]], "relaxed_in": "r²SCAN", "starting_structure": "a calculated one from the Materials Project"}, "values": {"sites": {"Ir": {"isomer_shift_mm_per_s": 0.96, "quadrupole_splitting_mm_per_s": 3.49, "Vzz_1e21_V_per_m2": 21.6, "asymmetry": 0.54, "Vzz_axis": "at 69° to its shortest bond (to B)"}}}, "ground_state": {"method": "r²SCAN", "program": "our DFT code", "energy_above_hull_meV_per_atom": 0, "magnetic_order_without_4f_moments": "none"}, "notes_on_the_results": {"notes": ["The parameters are for atoms at rest. Velocities are for the γ ray of 73 keV. The splitting has the sign of eQVzz, for the ground level's tabulated quadrupole moment Q of +751 mb (Stone, IAEA, INDC(NDS)-0833, 2021).", "By Löwdin's projections in our DFT code, Ir's d orbitals hold 7.84 electrons, and dxy + dx²−y² − (dxz + dyz)/2 − dz² is −0.30, with z along the axis of Vzz. These counts move charge from anions to cations, so they compare only between sites with like neighbours, and to about 0.03 electron. A positive imbalance makes Vzz more positive, but uneven p orbitals, which aren't counted, often outweigh it.", "The isomer shift is against Ir metal, from the density at the nucleus by a straight line that is fitted to the measured shifts of 7 sites. So few sites make the known error itself unsure, and five of them are complex ions, which we calculated in salts of our own choice. Any hyperfine field from the 4f moments of Pr is left out."]}, "run_times": {"this_property": ["Our DFT code, r²SCAN single point with electric field gradients (10 atoms, 2,880 k-points): 3.1 min on 4 vCPUs (Intel Xeon).", "Our DFT code, r²SCAN single point with electric field gradients on a coarser k-mesh as a check (10 atoms, 1,215 k-points): 52 s on 4 vCPUs (Intel Xeon).", "Our DFT code, r²SCAN single point (10 atoms, 576 k-points): 25 s on 4 vCPUs (AMD EPYC).", "Together these used 18 vCPU-minutes."]}}